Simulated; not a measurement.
{"formula": "Rh6PtGa", "space_group": "C2/m", "property": "plasma frequency and Fermi velocity", "method": {"name": "r²SCAN", "program": "The DFT code and BoltzTraP2 26.3.1", "known_error": "In our tests on 28 metals, its plasma frequencies missed the measured ones by 13% in the median and were mostly too high, most of all in the magnets Fe and FeSn, at 1.7 and 2.6 times the measured."}, "notes": ["BoltzTraP2 interpolated the bands from 12751 irreducible k-points. The sums over the Fermi surface are at 300 K, without spin–orbit coupling. The plasma frequency is Drude's, unscreened. All electrons are taken to have one mean free path λ, which isn't calculated. Correlations that make electrons heavier are left out."], "values": {"plasma_frequency_eV": 3.61, "rms_fermi_velocity_1e5_m_per_s": 2.47, "resistivity_times_mean_free_path_1e-16_ohm_m2": 10.6, "lowest_plasma_frequency_eV": 3.19, "highest_plasma_frequency_eV": 3.8, "resistivity_times_mean_free_path_along_best_axis_1e-16_ohm_m2": 9.53, "resistivity_times_mean_free_path_along_worst_axis_1e-16_ohm_m2": 12.9}, "structure": {"cell": {"a": 8.518, "b": 3.836, "c": 7.653, "beta": 116.92}, "sites": [["Rh", "4i", 0.2461, 0, 0.8685], ["Rh", "4i", 0.2512, 0, 0.3784], ["Rh", "4i", 0.4998, 0, 0.2521], ["Pt", "2a", 0, 0, 0], ["Ga", "2c", 0, 0, 0.5]], "relaxed_in": "r²SCAN", "starting_structure": "a calculated one from the Alexandria database"}, "ground_state": {"method": "r²SCAN", "program": "dft", "energy_above_hull_meV_per_atom": 25, "magnetic_order": "none"}, "notes_on_the_results": {"notes": ["The plasma frequency is 3.80 eV along b, 3.78 at 7° from [10−1] and 3.19 along [101], with a root mean square of 3.61. On their own k-mesh, these sums have 1.14 states per eV and atom at the Fermi level.", "The resistivity times λ is 9.53 × 10⁻¹⁶ Ω m² at 5° from [10−1], 9.90 along b and 12.9 at 2° from [101], with a harmonic mean of 10.6."]}, "run_times": {"this_property": ["r²SCAN single point with band energies, 23 runs (8 atoms, 400 k-points): from 10 s (bands at 202 k-points) to 22 s (bands at 1,159 k-points) on 16 vCPUs (AMD EPYC), summing to 6.7 min.", "BoltzTraP2, band interpolation and Boltzmann transport, 3 runs (8 atoms): from 3 s (8 bands, 202 irreducible k-points) to 10 s (9 bands, 1,440 irreducible k-points) on 4 vCPUs (AMD EPYC), summing to 16 s.", "BoltzTraP2, band interpolation and Boltzmann transport, 2 runs (8 atoms, 9 bands): 41 s (4,437 irreducible k-points) and 7.8 min (12,751 irreducible k-points) on 32 vCPUs.", "Together these used 6.4 vCPU-hours."]}}